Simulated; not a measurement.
{"formula": "Ca3La", "space_group": "R-3m", "property": "Bader charges", "method": {"name": "r²SCAN, with Bader's analysis of the density", "program": "our DFT code", "known_error": "In our tests on over 100 crystals, our DFT code's and VASP's mean charges of an element differed by 0.01 e in the median, and by about 0.3 e at most, in perchlorates, where our DFT code's match a calculation with all the electrons."}, "notes": ["Sites are numbered by element in the order of the structure's list, and are given only where an element's atoms differ by 0.05 e or more.", "A Bader charge is not an oxidation state: in a salt it's usually smaller, and in an alloy it also counts how the atoms share the space.", "Our own script averages the atoms' charges, and gives any maximum of the density on a bond between two like atoms of a non-metal or metalloid to those atoms.", "Electrons between the atoms, as in an electride, count as an atom's unless the density has a maximum there.", "The remaining notes are on the crystal's structure and ground state.", "r²SCAN can give a metal moments that are too large, or that the real one lacks, and can choose the wrong order."], "values": {"mean_charges_e": {"Ca": 0.42, "La": -1.08}, "charges_of_unlike_sites_e": {"Ca1": null, "Ca2": null}, "mean_basin_volumes_Å3": {"Ca": 34.0, "La": 62.4}, "electrons_outside_the_atoms_per_formula_unit": null}, "structure": {"cell": {"a": 3.85, "c": 39.206}, "sites": [["Ca", "3a", 0, 0, 0], ["Ca", "6c", 0, 0, 0.2496], ["La", "3b", 0, 0, 0.5]], "relaxed_in": "r²SCAN", "starting_structure": "a calculated one from the Alexandria database"}, "ground_state": {"method": "r²SCAN", "program": "our DFT code", "energy_above_hull_meV_per_atom": null, "magnetic_order": "antiferromagnetic"}, "notes_on_the_results": {"notes": ["The density has maxima away from the nuclei, whose electrons belong to no atom.", "Some maxima of the density away from the nuclei are so faint that a small change of the density could remove them, so we give no value for the electrons outside the atoms or the charges of Ca's sites. Summed over a formula unit's atoms, the charges equal the number of those electrons, so the mean charges share that doubt."]}, "run_times": {"this_property": ["Our DFT code, r²SCAN single point with Bader charges (8 atoms, 361 k-points, spin-polarised): 40 s on 16 vCPUs (Intel Xeon)."]}}